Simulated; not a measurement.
{"formula": "KGaSb", "space_group": "Pmmn", "property": "Mössbauer parameters", "of": {"nucleus": "121Sb"}, "method": {"name": "r²SCAN+rVV10", "program": "dft", "known_error": "In our tests its isomer shifts missed 16 measured ones by 0.5 mm/s on average, and its quadrupole couplings missed 83 measured ones of various elements, three of them Sb's, by 10% in the median."}, "notes": ["The parameters are for atoms at rest. Velocities are for the γ ray of 37.13 keV. The coupling is eQVzz, for the ground level's tabulated quadrupole moment Q of −543 mb (Stone, IAEA, INDC(NDS)-0833, 2021).", "The isomer shift is against InSb, from the density at the nucleus by a straight line that is fitted to the measured shifts of 16 sites. In our tests that line put InSb itself at +0.47 mm/s, and not at zero. How well it ranks similar crystals hasn't been tested.", "Spin–orbit coupling is left out, which can move the gradients at and beside Sb. In our tests it moved some heavy elements' by next to nothing, and Bi's in Bi₂Se₃ by over half."], "values": {"sites": {"Sb": {"isomer_shift_mm_per_s": 0.0, "quadrupole_coupling_mm_per_s": 6.69, "Vzz_1e21_V_per_m2": -15.3, "asymmetry": 0.14, "Vzz_axis": "along c"}}}, "structure": {"origin_choice": 2, "cell": {"a": 4.961, "b": 5.063, "c": 7.437}, "sites": [["K", "2a", 0.25, 0.25, 0.171], ["Ga", "2b", 0.25, 0.75, 0.5047], ["Sb", "2a", 0.25, 0.25, 0.6811]], "relaxed_in": "r²SCAN+rVV10", "starting_structure": "a calculated one from the Alexandria database"}, "ground_state": {"method": "r²SCAN+rVV10", "program": "dft", "energy_above_hull_meV_per_atom": 50, "magnetic_order": "none"}, "notes_on_the_results": {"notes": ["By Löwdin's projections, Sb's valence shell holds 1.56 s and 3.72 p electrons, of which the p orbital along the axis of Vzz holds 1.43 electrons, and the two across it 1.14 each on average. These counts move charge from anions to cations, so they compare only between sites with like neighbours, and to about 0.03 electron. In our tests such counts followed large changes of a gradient, but not always those of about 10%. In a few test crystals an s electron was worth about −19 mm/s of shift, and a p electron +1."]}, "run_times": {"this_property": ["r²SCAN+rVV10 single point with electric field gradients, 2 runs (6 atoms): 14 s (972 k-points) and 26 s (2,112 k-points) on 16 vCPUs (Intel Xeon).", "r²SCAN+rVV10 single point (6 atoms, 480 k-points): 48 s on 4 vCPUs (Intel Xeon).", "Together these used 14 vCPU-minutes."]}}